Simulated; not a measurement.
{"material": "amorphous In₆₂Ga₂₂Zn₁₆ oxide", "family": "amorphous oxide semiconductors", "design": {"base": "In", "second": "Ga", "second_percent": 22, "third": "Zn", "third_percent": 16, "fourth": null, "fourth_percent": 0}, "nominal_atomic_percent": {"Ga": 9.09, "In": 25.62, "O": 58.68, "Zn": 6.61}, "method": "One cell of this glass, which learned potentials quenched from the melt and DFT then relaxed. One cell's values scatter about the glass's. Springs kept the hot anions from pairing. So fast a quench leaves more disorder than a real glass has, and the composition may really crystallise or unmix. VASP then calculated the cells in r²SCAN+rVV10 at one k-point, without spin. A cell counts as relaxed if no force is over 0.15 eV/Å. A learned potential proposes how the ions follow a strain or a field, and directions in which it slides are pinned. That can leave one cell's modulus a fifth too high. The moduli are Voigt's averages, an upper bound. Neighbours are counted within 1.32 times the cation's usual distance to its three nearest anions, and their means are over the cations. The mean bond length averages each kind of bond's median. The formation energy is from the elements' crystals and molecules, whose runs had their own cutoff and k-meshes, with no correction. The electrons' responses are plain r²SCAN's. The spectrum is of independent electrons on a finer mesh, with the empty bands raised by HSE06's shift. Tauc's line is fitted where α is 30,000 to 200,000 per cm, and no gap is given where it ends well below the cells' lowest transitions. The index is at 633 nm, from ε∞ in a finite field, with that spectrum's dispersion.", "check_against_measurements": {"summary": "Against measurements on dense films and bulk glasses of oxides and oxynitrides, this method's mean error, and its root-mean-square error in a change, were: density 1% low and 5% (45 cases); Young's modulus 18% low and 21% (29 cases); index 1% high and 3% (34 cases); dielectric constant κ 3% low and 37% (76 cases); Tauc gap 13% low and 23% (31 cases, and 1 with no value). Over amorphous materials of all sorts, they were 1% high and 2% for 50 bond lengths, and 1% high and 13% for 53 coordination numbers. No formation energy or thermal conductivity was compared.", "properties": {"density": {"bar": "met", "least_change_taken_as_resolved": "12%"}, "Young's modulus": {"bar": "missed, with an error in a change of 21% (23% among films), against a bar of 11% and 64% for predicting no change", "least_change_taken_as_resolved": "26%"}, "refractive index": {"bar": "missed, with an error in a change of 4.1% among films, against a bar of 3.5% and 19% for predicting no change", "least_change_taken_as_resolved": "7%"}, "dielectric constant κ": {"bar": "missed, with an error in a change of 37% (45% among films), against a bar of 15% and 90% for predicting no change", "least_change_taken_as_resolved": "57%"}, "mean bond length": {"bar": "missed, with an error in a change of 2.7% among films, against a bar of 2% and 22% for predicting no change", "least_change_taken_as_resolved": "4%"}, "mean coordination number": {"bar": "missed, with an error in a change of 13% (15% among films), against a bar of 10% and 69% for predicting no change", "least_change_taken_as_resolved": "17%"}}}, "atoms_in_the_cell": {"Ga": 9, "In": 25, "O": 57, "Zn": 6}, "density_g_per_cm3": 6.11, "youngs_modulus_gpa": 92.525, "mean_coordination": 4.875, "mean_bond_length_angstrom": 2.076, "formation_energy_ev_per_atom": -1.776, "bulk_modulus_gpa": 86.397, "shear_modulus_gpa": 35.007, "failures": [], "structure_from_the_learned_potential": {"cubic_cell_side_angstrom": 10.952, "positions_angstrom": {"Ga": [[8.534, 4.408, 9.448], [8.741, 1.648, 10.668], [9.029, 5.229, 3.073], [5.188, 4.773, 6.071], [2.59, 4.574, 10.174], [3.178, 5.58, 4.093], [3.006, 8.59, 4.5], [0.692, 8.795, 7.473], [7.362, 7.16, 5.229]], "In": [[10.672, 9.79, 10.132], [5.21, 8.345, 7.361], [6.11, 4.826, 2.656], [2.641, 10.157, 2.054], [5.687, 10.798, 10.73], [2.429, 1.246, 10.146], [6.731, 10.38, 5.165], [10.823, 8.055, 2.198], [8.448, 7.364, 8.095], [0.148, 1.16, 1.928], [8.649, 10.593, 7.624], [9.536, 4.511, 6.188], [5.471, 6.378, 10.215], [5.686, 8.119, 2.286], [2.389, 3.24, 6.903], [5.615, 3.16, 10.781], [0.672, 3.245, 4.21], [2.597, 0.161, 5.891], [3.534, 2.675, 2.986], [4.929, 1.038, 7.867], [8.472, 2.113, 3.429], [8.366, 6.982, 0.224], [0.093, 4.409, 0.647], [3.308, 8.815, 9.922], [10.58, 10.223, 4.615]], "O": [[7.523, 5.982, 3.831], [4.337, 7.767, 0.443], [9.516, 8.683, 0.502], [6.717, 1.071, 3.89], [6.637, 6.487, 1.246], [4.01, 7.193, 8.646], [8.944, 1.113, 1.467], [1.716, 8.403, 1.359], [1.467, 9.162, 9.116], [0.682, 10.334, 6.506], [1.858, 10.058, 4.135], [7.012, 7.64, 9.549], [10.344, 10.143, 2.489], [3.595, 10.547, 0.198], [4.928, 9.972, 8.844], [10.403, 5.139, 4.311], [8.813, 6.522, 6.29], [6.962, 0.815, 7.37], [4.773, 0.423, 5.799], [8.636, 3.669, 7.833], [2.544, 4.641, 8.375], [2.313, 1.255, 2.161], [0.814, 0.298, 0.109], [9.358, 6.056, 9.556], [7.171, 8.831, 6.863], [6.724, 8.551, 4.156], [8.009, 3.871, 2.334], [6.928, 1.525, 10.471], [0.48, 3.634, 6.257], [3.351, 5.197, 5.933], [2.595, 2.167, 5.009], [4.456, 1.73, 9.815], [3.49, 8.908, 6.242], [4.14, 9.186, 3.164], [8.198, 3.235, 5.199], [10.49, 1.416, 4.038], [9.516, 3.317, 10.547], [0.965, 7.113, 6.885], [5.101, 3.946, 4.359], [10.779, 3.222, 2.257], [2.732, 1.308, 7.803], [4.376, 6.226, 2.818], [9.867, 8.918, 8.241], [5.928, 6.432, 6.305], [2.255, 4.287, 3.2], [10.241, 8.12, 4.185], [5.21, 3.034, 1.857], [5.422, 3.127, 6.895], [1.616, 5.777, 0.247], [6.721, 9.684, 1.2], [2.066, 7.06, 4.124], [6.809, 4.654, 9.976], [8.793, 10.665, 5.587], [9.307, 0.332, 9.486], [9.848, 6.124, 1.625], [4.269, 4.8, 10.804], [1.653, 3.084, 10.677]], "Zn": [[2.897, 6.754, 1.396], [0.291, 6.798, 5.094], [2.624, 6.347, 7.465], [5.523, 2.119, 4.983], [8.528, 10.145, 1.641], [7.423, 2.587, 6.84]]}}, "structure_relaxed_by_dft": {"cubic_cell_side_angstrom": 10.928, "positions_angstrom": {"Ga": [[8.44, 4.399, 9.438], [8.603, 1.609, 10.662], [9.029, 5.194, 3.064], [5.17, 4.773, 6.056], [2.572, 4.564, 10.165], [3.14, 5.595, 4.077], [3.015, 8.574, 4.457], [0.689, 8.762, 7.432], [7.368, 7.125, 5.236]], "In": [[10.653, 9.79, 10.079], [5.183, 8.338, 7.367], [6.111, 4.783, 2.657], [2.692, 10.188, 2.033], [5.78, 10.518, 10.728], [2.399, 1.284, 10.076], [6.69, 10.35, 5.151], [10.922, 8.015, 2.158], [8.419, 7.349, 8.1], [0.148, 1.201, 1.874], [8.615, 10.558, 7.581], [9.553, 4.497, 6.192], [5.449, 6.359, 10.194], [5.699, 8.029, 2.334], [2.413, 3.22, 6.909], [5.525, 3.136, 10.784], [0.68, 3.231, 4.195], [2.601, 0.147, 5.879], [3.533, 2.673, 3.009], [4.92, 1.059, 7.902], [8.436, 2.087, 3.445], [8.343, 7.019, 0.271], [0.029, 4.423, 0.603], [3.249, 8.805, 9.978], [10.567, 10.217, 4.571]], "O": [[7.514, 5.966, 3.817], [4.408, 7.812, 0.455], [9.579, 8.648, 0.494], [6.663, 1.069, 3.884], [6.625, 6.403, 1.23], [3.99, 7.195, 8.67], [8.898, 1.078, 1.479], [1.818, 8.42, 1.26], [1.473, 9.161, 9.067], [0.667, 10.301, 6.458], [1.882, 10.057, 4.101], [6.99, 7.665, 9.562], [10.452, 10.125, 2.436], [3.674, 10.609, 0.18], [4.922, 9.959, 8.835], [10.399, 5.122, 4.315], [8.83, 6.516, 6.293], [6.948, 0.834, 7.388], [4.77, 0.376, 5.832], [8.629, 3.675, 7.819], [2.605, 4.641, 8.36], [2.303, 1.294, 2.128], [0.833, 0.309, 0.073], [9.298, 6.032, 9.579], [7.153, 8.83, 6.884], [6.702, 8.512, 4.182], [7.996, 3.832, 2.331], [6.77, 1.421, 10.481], [0.504, 3.595, 6.255], [3.334, 5.222, 5.91], [2.629, 2.162, 4.993], [4.268, 2.038, 9.63], [3.46, 8.829, 6.227], [4.179, 9.198, 3.15], [8.198, 3.236, 5.195], [10.464, 1.417, 4.011], [9.374, 3.291, 10.562], [0.944, 7.064, 6.864], [5.094, 3.935, 4.351], [10.748, 3.246, 2.24], [2.674, 1.253, 7.756], [4.39, 6.226, 2.837], [9.847, 8.897, 8.213], [5.939, 6.419, 6.343], [2.248, 4.285, 3.18], [10.212, 8.119, 4.113], [5.204, 2.995, 1.877], [5.388, 3.114, 6.878], [1.577, 5.8, 0.238], [6.841, 9.497, 1.235], [2.018, 7.077, 4.037], [6.671, 4.598, 9.847], [8.76, 10.64, 5.537], [9.214, 0.304, 9.48], [9.838, 6.12, 1.627], [4.203, 4.858, 0.002], [1.538, 3.106, 10.603]], "Zn": [[2.964, 6.685, 1.347], [0.257, 6.807, 5.072], [2.63, 6.354, 7.453], [5.498, 2.103, 5.021], [8.613, 10.074, 1.668], [7.414, 2.591, 6.835]]}}, "run_times": ["melt and quench on the learned potential PET-MAD-S 1.6 (with VASP's single points, to correct its pressure), 6 runs (97 to 104 atoms): 1,664 to 3,717 s each on 16 vCPUs (AMD EPYC, Intel Xeon).", "r²SCAN+rVV10 relaxation in VASP, 6 runs (97 to 104 atoms): 712 to 7,437 s each on 16 vCPUs (AMD EPYC, Intel Xeon).", "r²SCAN response to a field in VASP, 4 runs (97 to 99 atoms): 2,226 to 5,832 s each on 16 vCPUs (AMD EPYC).", "r²SCAN+rVV10 force constants in VASP, 4 runs (97 to 99 atoms): 1,494 to 2,174 s each on 16 vCPUs (AMD EPYC).", "r²SCAN+rVV10 elastic constants in VASP, 6 runs (97 to 104 atoms): 2,269 to 3,269 s each on 16 vCPUs (AMD EPYC, Intel Xeon).", "HSE06 levels in VASP, 4 runs (97 to 99 atoms): 199 to 392 s each on 16 vCPUs (AMD EPYC, Intel Xeon).", "r²SCAN optical spectrum in VASP, 4 runs (97 to 99 atoms): 1,408 to 2,222 s each on 16 vCPUs (AMD EPYC, Intel Xeon)."]}